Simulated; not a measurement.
{"material": "amorphous SiO₂/largely crystalline HfO₂ with an oxide layer of 75% Nb and 25% Mo", "family": "dipole layers between amorphous silica and largely crystalline hafnia", "design": {"dopant": "Mo", "codopant": "Nb", "share": 75}, "added_cations_1e14_per_cm2": {"Mo": 1.81, "Nb": 5.44}, "method": "Learned potentials made this structure. NEP89 quenched the two films, and PET-MAD relaxed them, and then, with every mass set to 25 u, melted the middle of the stack at 5000 K, held it at 3200 K for 4.5 ps, cooled it to 1400 K in 9 ps and then to 100 K, and relaxed it. r²SCAN at 500 eV (PAW, Γ point, dipole correction) then relaxed it for up to 12 steps, towards 0.12 eV/Å. Atoms tagged 0 stayed where the potentials put them, and those tagged 2 moved as one body. The undoped stacks' and crystalline oxides' values were calculated beforehand in the DFT code, with the same PAW files. A threshold shift is the vacuum step of a blank, which is the same stack with a layer of HfO₂, less this stack's.", "check_against_measurements": "This method missed its check: for six elements, differences between mean shifts were 0.32 V off, where 0.25 was allowed and predicting no change gives 0.44. That supports a large change's direction, and not its size. The other quantities are unchecked. No measured shift was compared for Mo. No measured shift was compared for Nb.", "limits": "There is no silicon channel, gate metal or fixed charge, and the layer was put at the interface by hand. The potentials have no explicit long-range electrostatics. PET-MAD's energies favour large dipoles more than r²SCAN's do, so it probably exaggerates differences between layers. The slab's free faces can set its gap. The melt's height is fixed by an assumed volume for each oxide, which the added thickness mostly repeats.", "note": "This is one small glass. Its step scatters from glass to glass by 0.6 to 1.2 V, depending on the layer, so only the mean of many is a prediction. A state's shares are as the DFT code divides it among the atoms, and another division would give other shares.", "zero_of_the_shifts": "The blank only adds HfO₂ to HfO₂, which should shift nothing, yet its vacuum step lies 0.26 ± 0.05 V from that of the stack with no layer, for an unknown cause. So the zero of these shifts is unsure by about that much, and those from the blank were mostly more negative than the measured ones. This layer's mean shift is negative from the blank and positive from the stack with no layer, so the calculation doesn't show which way it moves a threshold.", "threshold_shift_of_all_cells_V": {"mean": -0.178, "standard_error": 0.065, "cells": 124, "mean_from_the_stack_with_no_layer": 0.084}, "r2SCAN": {"vacuum_step_hafnia_less_silica_eV": -2.268, "slab_gap_eV": 2.954, "highest_filled_state_shares": {"O": 0.96, "Si": 0.03, "Hf": 0.01, "Mo": 0.0, "Nb": 0.0}, "lowest_empty_state_shares": {"O": 0.37, "Si": 0.0, "Hf": 0.04, "Mo": 0.54, "Nb": 0.05}, "threshold_shift_V": 1.123, "largest_force_left_eV_per_angstrom": 0.106, "dopants": {"Mo": {"effective_coordination_number": 3.9, "oxygen_bond_angstrom": 1.784, "share_of_its_oxygens_on_Si": 0.11, "share_of_its_oxygens_on_Hf": 0.67}, "Nb": {"effective_coordination_number": 4.74, "oxygen_bond_angstrom": 1.924, "share_of_its_oxygens_on_Si": 0.19, "share_of_its_oxygens_on_Hf": 0.7}}, "Si_O_Si_bridges": 41, "oxygens_on_one_Si": 14, "O_O_bonds": 0}, "structure_from_the_learned_potentials": {"cell_angstrom": [10.5, 10.5, 30.0], "elements": "O O O O O O O O O Si O O Si Si O Si Si Si O O O O O O O Si O O O O O Si O O O O O O O O O O Si Si Si O Si O O O Si O O O Si Si O O Si Si Si O Si O Si Si O O Si O Si Si O Hf O O Hf Hf Hf O O Hf Hf O O O O Hf O O O O Hf Hf Hf Hf Hf O O O O Hf Hf O O O Hf O Hf O O O Hf Hf O O Hf O O Hf O Hf O O O Hf Hf O O O O O O Hf O O O O O O O O O O O O O O O O O O O O O O O O Mo Nb Nb O O O Nb O O Mo Nb Nb O O Nb", "tags": "01101110110101000101001000100111001000011100110111111101000100000100111121112212122111121122111111222112222212221121222222121221111122122212111111111111111111111111111111111", "positions_angstrom": [[2.528, 2.356, 7.756], [2.46, 8.595, 10.805], [8.783, 9.8, 10.689], [9.384, 2.866, 5.483], [0.387, 8.409, 16.518], [5.387, 2.782, 15.699], [0.495, 9.393, 12.43], [5.701, 1.542, 8.141], [4.442, 1.818, 10.447], [1.587, 7.517, 9.945], [9.777, 0.232, 5.753], [1.438, 3.884, 12.046], [1.121, 2.605, 8.53], [0.404, 2.765, 11.513], [4.651, 5.591, 5.214], [5.046, 5.304, 8.368], [5.757, 1.38, 6.529], [9.986, 9.527, 9.686], [10.267, 6.33, 7.569], [5.063, 10.48, 12.313], [6.161, 8.542, 7.871], [0.676, 4.146, 8.374], [4.94, 7.869, 12.862], [8.3, 8.687, 6.201], [2.06, 7.514, 8.354], [2.782, 2.344, 6.137], [8.702, 6.81, 16.188], [6.246, 7.569, 5.428], [6.214, 5.723, 7.336], [0.005, 7.98, 9.943], [0.809, 10.396, 10.028], [1.3, 5.485, 12.244], [2.756, 3.814, 5.45], [6.211, 10.37, 6.054], [7.04, 2.276, 10.283], [10.495, 1.789, 7.689], [9.468, 9.701, 8.208], [2.093, 6.323, 6.044], [4.251, 1.66, 5.915], [2.598, 0.566, 11.885], [1.075, 2.334, 10.111], [0.28, 1.673, 12.74], [6.706, 8.83, 6.374], [8.045, 3.649, 6.07], [1.608, 9.889, 11.378], [3.444, 7.968, 20.859], [3.29, 5.213, 6.032], [7.415, 6.953, 9.557], [9.328, 3.081, 11.315], [4.861, 6.639, 9.277], [9.428, 8.294, 15.858], [5.398, 3.978, 9.211], [5.82, 8.775, 10.538], [9.368, 5.345, 9.834], [1.117, 7.121, 7.083], [4.099, 1.172, 11.896], [1.428, 1.684, 5.489], [7.371, 4.934, 5.242], [9.78, 4.975, 8.335], [7.723, 3.192, 11.428], [6.162, 5.963, 5.731], [6.855, 2.518, 6.093], [9.676, 9.382, 6.637], [8.59, 4.231, 7.51], [10.389, 1.69, 6.057], [6.045, 7.78, 9.303], [3.717, 4.89, 7.562], [0.492, 8.458, 6.391], [5.783, 9.06, 12.149], [1.573, 6.117, 10.755], [5.623, 2.4, 9.503], [8.134, 6.01, 10.639], [3.56, 9.016, 24.786], [4.189, 2.318, 17.34], [6.935, 2.683, 20.979], [1.339, 0.105, 14.982], [1.811, 2.615, 24.356], [1.811, 7.864, 24.354], [9.035, 8.784, 12.367], [7.062, 6.575, 24.723], [10.338, 0.305, 21.076], [3.56, 5.2, 23.256], [5.311, 7.863, 24.355], [9.433, 1.723, 15.475], [7.535, 4.186, 17.587], [3.371, 0.641, 16.941], [6.938, 5.408, 21.054], [0.064, 10.451, 23.255], [7.677, 7.717, 20.573], [9.178, 6.35, 18.7], [0.058, 3.766, 24.78], [5.31, 9.331, 22.967], [1.625, 6.791, 20.717], [1.766, 9.87, 16.884], [5.097, 6.421, 20.578], [9.068, 0.605, 17.342], [3.972, 6.756, 14.088], [9.664, 4.666, 15.416], [0.062, 6.576, 24.722], [3.562, 1.326, 24.729], [1.811, 4.08, 22.965], [1.702, 3.888, 18.78], [1.79, 1.133, 20.554], [8.813, 9.334, 22.963], [1.813, 1.353, 22.775], [8.814, 6.605, 22.768], [8.811, 2.613, 24.349], [0.062, 9.018, 24.78], [9.098, 2.27, 20.722], [7.058, 3.764, 24.776], [5.308, 1.352, 22.769], [7.062, 1.324, 24.72], [5.611, 1.131, 20.586], [8.874, 9.324, 20.46], [5.311, 6.602, 22.771], [5.338, 4.949, 19.2], [5.309, 2.614, 24.35], [8.81, 4.083, 22.961], [8.816, 1.355, 22.767], [0.06, 5.199, 23.254], [1.813, 6.602, 22.771], [7.061, 10.448, 23.254], [8.475, 1.741, 18.968], [3.561, 3.767, 24.782], [0.108, 5.428, 21.194], [7.06, 5.2, 23.254], [3.561, 10.449, 23.26], [0.541, 2.732, 20.288], [0.469, 0.73, 17.518], [8.614, 9.656, 16.002], [1.472, 2.887, 15.029], [1.98, 10.048, 19.303], [1.814, 9.328, 22.963], [8.812, 7.866, 24.351], [2.954, 2.315, 19.424], [3.561, 6.575, 24.726], [0.061, 1.325, 24.726], [5.308, 4.081, 22.96], [8.712, 4.195, 20.01], [7.061, 9.016, 24.78], [7.207, 0.025, 21.13], [7.105, 2.754, 12.871], [2.901, 3.745, 17.247], [7.348, 5.138, 14.054], [5.86, 8.905, 16.546], [10.339, 7.854, 20.646], [8.873, 9.598, 18.615], [3.039, 8.489, 17.84], [7.289, 4.744, 11.187], [10.302, 5.548, 12.883], [5.042, 6.285, 16.003], [9.454, 7.898, 14.236], [3.678, 0.256, 21.116], [7.203, 9.238, 12.879], [5.267, 10.227, 19.186], [5.662, 2.326, 18.84], [1.855, 5.809, 19.08], [4.334, 2.318, 13.037], [4.668, 7.777, 16.875], [5.623, 3.381, 13.951], [8.946, 5.896, 14.182], [2.292, 6.198, 13.284], [3.426, 8.166, 15.488], [4.982, 7.572, 18.85], [8.874, 6.208, 20.535], [4.72, 4.916, 13.698], [8.473, 6.922, 11.931], [0.478, 1.612, 14.585], [9.135, 5.056, 17.229], [3.74, 9.242, 19.49], [3.49, 5.445, 21.175], [10.47, 3.953, 17.803], [6.801, 3.859, 19.4]]}, "structure_after_r2SCAN": {"cell_angstrom": [10.5, 10.5, 30.0], "elements": "O O O O O O O O O Si O O Si Si O Si Si Si O O O O O O O Si O O O O O Si O O O O O O O O O O Si Si Si O Si O O O Si O O O Si Si O O Si Si Si O Si O Si Si O O Si O Si Si O Hf O O Hf Hf Hf O O Hf Hf O O O O Hf O O O O Hf Hf Hf Hf Hf O O O O Hf Hf O O O Hf O Hf O O O Hf Hf O O Hf O O Hf O Hf O O O Hf Hf O O O O O O Hf O O O O O O O O O O O O O O O O O O O O O O O O Mo Nb Nb O O O Nb O O Mo Nb Nb O O Nb", "tags": "01101110110101000101001000100111001000011100110111111101000100000100111121112212122111121122111111222112222212221121222222121221111122122212111111111111111111111111111111111", "positions_angstrom": [[2.528, 2.356, 7.756], [2.566, 8.645, 10.766], [8.926, 9.92, 10.71], [9.384, 2.866, 5.483], [1.088, 8.396, 16.075], [5.941, 2.667, 15.729], [0.648, 9.516, 12.416], [5.701, 1.542, 8.141], [4.756, 1.793, 10.577], [1.664, 7.564, 9.943], [9.777, 0.232, 5.753], [1.66, 3.934, 11.994], [1.121, 2.605, 8.53], [0.56, 2.847, 11.528], [4.651, 5.591, 5.214], [5.046, 5.304, 8.368], [5.757, 1.38, 6.529], [10.072, 9.589, 9.661], [10.267, 6.33, 7.569], [5.064, 10.303, 12.415], [6.161, 8.542, 7.871], [0.676, 4.146, 8.374], [5.304, 7.693, 12.839], [8.3, 8.687, 6.201], [2.06, 7.514, 8.354], [2.782, 2.344, 6.137], [9.465, 6.739, 16.246], [6.246, 7.569, 5.428], [6.214, 5.723, 7.336], [0.076, 8.04, 10.01], [0.939, 10.413, 9.93], [1.579, 5.53, 12.226], [2.756, 3.814, 5.45], [6.211, 10.37, 6.054], [7.269, 2.386, 10.143], [10.495, 1.789, 7.689], [9.468, 9.701, 8.208], [2.093, 6.323, 6.044], [4.251, 1.66, 5.915], [2.728, 0.642, 11.767], [1.123, 2.345, 10.112], [0.508, 1.787, 12.785], [6.706, 8.83, 6.374], [8.045, 3.649, 6.07], [1.732, 9.956, 11.307], [4.289, 7.824, 20.904], [3.29, 5.213, 6.032], [7.447, 6.942, 9.566], [9.486, 3.187, 11.396], [4.885, 6.641, 9.289], [10.016, 8.267, 15.796], [5.42, 3.982, 9.217], [5.922, 8.797, 10.525], [9.413, 5.351, 9.838], [1.117, 7.121, 7.083], [4.266, 1.094, 11.944], [1.428, 1.684, 5.489], [7.371, 4.934, 5.242], [9.78, 4.975, 8.335], [7.877, 3.235, 11.381], [6.162, 5.963, 5.731], [6.855, 2.518, 6.093], [9.676, 9.382, 6.637], [8.59, 4.231, 7.51], [10.389, 1.69, 6.057], [6.082, 7.772, 9.298], [3.717, 4.89, 7.562], [0.492, 8.458, 6.391], [5.965, 9.006, 12.144], [1.734, 6.169, 10.74], [5.774, 2.423, 9.49], [8.202, 6.036, 10.655], [4.409, 8.873, 24.868], [4.917, 2.138, 17.45], [7.778, 2.509, 21.048], [2.213, 0.292, 14.721], [2.66, 2.473, 24.437], [2.661, 7.722, 24.435], [9.208, 8.805, 12.319], [7.912, 6.432, 24.804], [11.168, 0.175, 21.197], [4.409, 5.058, 23.337], [6.16, 7.721, 24.436], [10.249, 1.612, 15.67], [8.306, 4.058, 17.706], [4.174, 0.479, 16.901], [7.759, 5.248, 21.115], [0.914, 10.308, 23.336], [8.511, 7.548, 20.62], [9.992, 6.185, 18.754], [0.908, 3.623, 24.861], [6.159, 9.188, 23.048], [2.458, 6.628, 20.788], [2.658, 9.69, 16.407], [5.914, 6.31, 20.625], [10.028, 0.397, 17.466], [4.333, 6.632, 14.088], [10.023, 4.521, 15.363], [0.911, 6.434, 24.804], [4.411, 1.183, 24.81], [2.661, 3.937, 23.046], [2.454, 3.732, 18.793], [2.625, 1.015, 20.671], [9.662, 9.192, 23.044], [2.662, 1.21, 22.856], [9.663, 6.463, 22.849], [9.66, 2.471, 24.43], [0.911, 8.875, 24.861], [9.919, 2.097, 20.801], [7.907, 3.621, 24.857], [6.157, 1.209, 22.85], [7.911, 1.182, 24.8], [6.461, 0.95, 20.64], [9.744, 9.142, 20.546], [6.16, 6.46, 22.852], [6.135, 4.84, 19.272], [6.158, 2.472, 24.431], [9.66, 3.94, 23.042], [9.666, 1.212, 22.848], [0.91, 5.057, 23.335], [2.663, 6.459, 22.852], [7.91, 10.305, 23.335], [9.364, 1.506, 19.06], [4.41, 3.624, 24.863], [0.956, 5.256, 21.267], [7.909, 5.057, 23.335], [4.41, 10.306, 23.341], [1.347, 2.578, 20.314], [1.443, 0.364, 17.474], [9.215, 9.582, 16.195], [1.994, 3.086, 14.863], [2.712, 9.826, 19.656], [2.663, 9.186, 23.044], [9.662, 7.724, 24.432], [3.737, 2.143, 19.423], [4.41, 6.432, 24.807], [0.91, 1.182, 24.807], [6.158, 3.938, 23.041], [9.53, 4.025, 20.092], [7.911, 8.873, 24.86], [8.049, -0.156, 21.196], [7.264, 2.686, 12.794], [3.604, 3.54, 17.251], [7.701, 5.207, 14.099], [6.536, 8.551, 16.422], [11.182, 7.674, 20.742], [9.884, 9.355, 18.712], [3.717, 8.48, 17.849], [7.37, 4.774, 11.237], [10.609, 5.668, 12.891], [5.332, 6.082, 16.025], [9.611, 7.947, 14.215], [4.544, 0.159, 21.21], [7.386, 9.3, 12.835], [6.004, 10.103, 19.206], [6.461, 2.204, 18.942], [2.692, 5.641, 19.151], [4.478, 2.158, 13.175], [5.258, 7.596, 16.92], [5.844, 3.196, 13.958], [9.29, 5.917, 14.232], [2.647, 6.173, 13.242], [3.974, 8.137, 15.475], [5.679, 7.413, 18.824], [9.71, 6.029, 20.567], [5.042, 4.788, 13.716], [8.638, 6.943, 11.913], [1.115, 1.696, 14.532], [9.872, 4.921, 17.197], [4.455, 9.133, 19.536], [4.346, 5.307, 21.258], [11.263, 3.869, 17.73], [7.59, 3.733, 19.502]]}, "run_times": ["melt and quench of 2 cells with the learned potential PET-MAD, 64 runs (173 atoms): 2,499 to 8,274 s each on 4 vCPUs (AMD EPYC, Intel Xeon).", "r²SCAN relaxation, 127 runs (173 atoms): 129 to 1,338 s each on 16 vCPUs (AMD EPYC, Intel Xeon).", "HSE06 single point, 4 runs (173 atoms): 445 to 1,099 s each on 16 vCPUs (AMD EPYC, Intel Xeon)."]}